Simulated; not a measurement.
{"formula": "Mn22NiC6", "space_group": "Fm-3m", "property": "electric field gradients and quadrupole couplings", "method": {"name": "r²SCAN", "program": "our DFT code", "known_error": "In our tests on 74 crystals, none a known magnet or with a U, 83 quadrupole couplings lay typically 10% from the measured ones, but small ones can be far off, and in four salts with nearly degenerate d orbitals Fe's Mössbauer splittings were mostly 1.6 to 3 times too large."}, "notes": ["The gradients are for atoms at rest. Vzz is the tensor's principal value of largest size. A coupling is the size of eQVzz/h, for the isotope's tabulated quadrupole moment Q (Stone, IAEA, INDC(NDS)-0833, 2021). A site's number counts its element's sites in the structure's order.", "The gradient at Ni is less sure than the known error says. In our repeats of gradients over 0.3 × 10²¹ V/m² that passed our other checks, our DFT code's and VASP's sizes differed by over a quarter at 17 of 48 sites of Ni and 12 of 44 of Ir, against 4% of all others.", "The remaining notes are on the crystal's structure and ground state.", "A non-collinear magnetic order, of which none was calculated, may be lower.", "r²SCAN can give a metal moments that are too large, or that the real one lacks, and can choose the wrong order.", "r²SCAN's large moments on Mn made several metals' volumes over 5% too large in our tests."], "caution": "Some of these results are doubtful; see the notes after them.", "values": {"sites": {"Mn1": {"Vzz_1e21_V_per_m2": -0.65, "asymmetry": 0.83, "Vzz_axis": "at 72° to its shortest bond (to Mn)", "isotope": "55Mn", "quadrupole_coupling_size_MHz": 5.21, "highest_NQR_line_MHz": 1.42}, "Mn2": {"Vzz_1e21_V_per_m2": 4.68, "asymmetry": 0.15, "isotope": "55Mn", "quadrupole_coupling_size_MHz": 37.4, "highest_NQR_line_MHz": 11.2}, "Mn3": {"Vzz_1e21_V_per_m2": 2.37, "asymmetry": 0.61, "isotope": "55Mn", "quadrupole_coupling_size_MHz": 19.0, "highest_NQR_line_MHz": 5.35}, "Ni": {"Vzz_1e21_V_per_m2": 0.34, "asymmetry": 0.23, "isotope": "61Ni", "quadrupole_coupling_size_MHz": 1.32, "highest_NQR_line_MHz": 0.668}, "C": {"Vzz_1e21_V_per_m2": 0.65, "asymmetry": 0.27}}}, "structure": {"cell": {"a": 10.694}, "sites": [["Mn", "8c", 0.25, 0.25, 0.25], ["Mn", "32f", 0.383, 0.383, 0.383], ["Mn", "48h", 0, 0.1682, 0.1682], ["Ni", "4a", 0, 0, 0], ["C", "24e", 0.2829, 0, 0]], "relaxed_in": "r²SCAN", "starting_structure": "a calculated one from the Alexandria database"}, "ground_state": {"method": "r²SCAN", "program": "our DFT code", "energy_above_hull_meV_per_atom": 76, "magnetic_order": "antiferromagnetic"}, "notes_on_the_results": {"notes": ["By Löwdin's projections, Mn1's d orbitals hold 5.57 electrons, and dxy + dx²−y² − (dxz + dyz)/2 − dz² is −0.03, with z along the axis of Vzz; Mn2's d orbitals hold 5.89 electrons, and dxy + dx²−y² − (dxz + dyz)/2 − dz² is +0.03, with z along the axis of Vzz; Mn3's d orbitals hold 5.80 electrons, and dxy + dx²−y² − (dxz + dyz)/2 − dz² is +0.03, with z along the axis of Vzz. These counts move charge from anions to cations, so they compare only between sites with like neighbours, and to about 0.03 electron. A positive imbalance makes Vzz more positive, but uneven p orbitals, which aren't counted, often outweigh it.", "The structure's symmetry would allow no gradient at Mn1, but the magnetic order, or a distortion too slight to be shown, breaks that symmetry.", "At Ni and C, a coarser mesh of k-points may change the gradient by up to a quarter, or by 0.04 × 10²¹ V/m² where it is small.", "The gradients are those of the magnetic state, whose order, uneven filling of the orbitals or slight distortion can give a site a gradient or an asymmetry that the structure's symmetry forbids. Where it makes a site's atoms differ, the largest is given. Vzz runs from +3.60 to +4.68 at Mn2, from −2.03 to +2.37 at Mn3 and from −0.39 to +0.65 at C. An NQR line leaves out the hyperfine field of that order, which would split it.", "Where the asymmetry is near 1, Vzz's sign and axis say little.", "The remaining notes are on the crystal's structure and ground state.", "In its magnetic order, a distortion strains the crystal by up to 1.0% and shifts atoms by up to 0.08 Å, which is averaged out in the structure that is given."]}, "run_times": {"this_property": ["Our DFT code, r²SCAN single point with electric field gradients, 2 runs (29 atoms, spin-polarised): 25 min (6×6×6 k-mesh) and 26 min (7×7×7 k-mesh) on 16 vCPUs (Intel Xeon).", "Our DFT code, r²SCAN single point (29 atoms, 7×7×7 k-mesh, spin-polarised): 35 min on 16 vCPUs (Intel Xeon).", "Together these used 23 vCPU-hours."]}}